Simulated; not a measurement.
{"formula": "CrSi2", "space_group": "P6_222", "property": "an error bar on a formation energy", "method": {"name": "BEEF-vdW's ensemble, starting from the crystal as relaxed in r²SCAN", "program": "VASP 6.6.1", "settings": {"compare": "elements"}, "run_in": "BEEF-vdW", "as_run": ["Energies in BEEF-vdW, by VASP. Each spread is one standard deviation over its ensemble of functionals, with the structures and densities held.", "The crystal was relaxed again in BEEF-vdW, without spin, as its ground state had no moments, and its volume grew by 2.1%."], "by_quantity": ["formation energy: BEEF-vdW, with its ensemble's spread"], "in_general": "The crystal, its elements and competing phases are relaxed in BEEF-vdW, which has an ensemble of variants (Wellendorff et al., 2012). All variants are GGAs with the same dispersion, so their spread misses shared errors. Of our 124 nonmagnetic compounds, 65% had a measured enthalpy within one spread. BEEF-vdW's formation enthalpies averaged 0.18 eV per atom too shallow for insulators, 0.12 for carbides, nitrides and borides, and about right for intermetallics. VASP gives the energies, their parts, forces and stresses, and ASE makes the ensemble's members from the parts. Our own scripts step the structures to their minima, take differences between phases, and work out the members' spread and shares."}, "notes": ["Energies in BEEF-vdW, by VASP. Each spread is one standard deviation over its ensemble of functionals, with the structures and densities held.", "It wasn't set against any competing phase."], "structure": {"cell": {"a": 4.365, "c": 6.314}, "sites": [["Cr", "3c", 0.5, 0, 0], ["Si", "6i", 0.1662, 0.3324, 0]], "relaxed_in": "r²SCAN", "starting_structure": "a measured one from the Crystallography Open Database"}, "values": {"formation_energy_in_BEEF-vdW_in_eV_per_atom": -0.338, "spread_of_the_formation_energy_over_BEEF-vdW's_ensemble_in_eV_per_atom": 0.297}, "notes_on_the_results": {"notes": ["The crystal was relaxed again in BEEF-vdW, without spin, as its ground state had no moments, and its volume grew by 2.1%.", "Formation energy: −0.338 eV per atom, with a spread of 0.297, from antiferromagnetic bcc Cr (space group Im-3m) and Si (space group Fd-3m)."], "on_the_method": {"uncertainty_of_the_calculation": {"formation energy": "0.3 eV per atom"}}}, "run_times": {"this_calculation": ["VASP, BEEF-vdW single point, 3 runs (9 atoms): from 27 s (75 k-points, light settings) to 55 s (245 k-points) on 16 vCPUs (Intel Xeon), summing to 2.0 min.", "The learned potential PET-OMat, finite-difference Hessian to precondition DFT's relaxation (9 atoms): 12 s on 4 vCPUs (Intel Xeon).", "VASP, BEEF-vdW relaxation (9 atoms, 108 k-points, 3 steps): 77 s on 16 vCPUs (Intel Xeon).", "VASP, BEEF-vdW single point with its error ensemble, 3 runs: from 25 s (2 atoms, 8×8×8 k-mesh) to 47 s (9 atoms, 245 k-points) on 16 vCPUs (AMD EPYC), summing to 1.8 min.", "Together these used 82 vCPU-minutes."]}}